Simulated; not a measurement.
{"formula": "GeRuSe", "space_group": "Pmn2_1", "property": "Seebeck coefficient against doping and temperature", "of": {"carriers": "holes"}, "method": {"name": "Boltzmann equation at a constant relaxation time, on HSE06's bands with spin–orbit coupling, as our own script fitted them to its levels and r²SCAN's", "program": "The DFT code and BoltzTraP2 26.3.1", "known_error": "In our tests on 16 doped crystals with gaps under 1 eV in r²SCAN, it missed 66 measured coefficients by 20 μV/K in the median, and nine in ten by under 70."}, "notes": ["BoltzTraP2 interpolated the bands from 620 k-points that symmetry leaves distinct, and misses further points near the edges by about 1 meV.", "Each mass is that of one parabolic band with as many holes and the same conductivity or Seebeck coefficient. Those are of the holes alone, and count the undoped crystal's own among them.", "The values without an axis are for grains of all orientations side by side.", "While one sign of carrier conducts, the coefficient depends on how the relaxation time changes with energy, and not on its length. The second set of values has scattering in proportion to the density of states, which in doped crystals missed measurements by more, nearly always falling short, and sometimes had the wrong sign.", "Doping only moves the Fermi level in the static crystal's bands, which is crude at 10²¹ per cm³. Phonon drag and polarons are left out, and whether the crystal can be so doped or so heated isn't calculated."], "caution": "Some of these results are doubtful; see the notes after them.", "values": {"net_doping_per_cm3": [1e+18, 1e+19, 1e+20, 1e+21], "seebeck_coefficient_microvolt_per_K": {"300 K": [590, 398, 232, 106], "600 K": [746, 548, 354, 182], "900 K": [685, 611, 415, 227]}, "seebeck_coefficient_with_scattering_by_density_of_states_microvolt_per_K": {"300 K": [393, 204, 70, 35], "600 K": [575, 379, 196, 78], "900 K": [336, 473, 285, 126]}, "seebeck_coefficient_by_axis_microvolt_per_K": {"a": {"300 K": [607, 414, 244, 110], "600 K": [759, 562, 367, 194], "900 K": [600, 624, 430, 240]}, "b": {"300 K": [597, 404, 234, 99], "600 K": [733, 536, 341, 164], "900 K": [608, 590, 395, 205]}, "c": {"300 K": [578, 387, 227, 109], "600 K": [747, 549, 357, 187], "900 K": [780, 617, 421, 233]}}, "conductivity_over_relaxation_time_1e18_per_ohm_m_s": {"300 K": [0.045, 0.44, 4.0, 33], "600 K": [0.033, 0.33, 3.2, 29], "900 K": [0.031, 0.27, 2.7, 25]}, "conductivity_over_relaxation_time_by_axis_1e18_per_ohm_m_s": {"a": {"300 K": [0.026, 0.26, 2.4, 22], "600 K": [0.021, 0.21, 2.1, 20], "900 K": [0.022, 0.19, 1.8, 18]}, "b": {"300 K": [0.043, 0.42, 3.9, 32], "600 K": [0.031, 0.31, 3.0, 26], "900 K": [0.027, 0.23, 2.3, 21]}, "c": {"300 K": [0.066, 0.65, 5.7, 46], "600 K": [0.047, 0.47, 4.6, 41], "900 K": [0.042, 0.39, 3.9, 36]}}, "undoped_seebeck_coefficient_microvolt_per_K": {"600 K": -13, "900 K": -42}, "undoped_seebeck_coefficient_with_scattering_by_density_of_states_microvolt_per_K": {"600 K": -511, "900 K": -452}, "undoped_seebeck_coefficient_by_axis_microvolt_per_K": {"a": {"600 K": -399, "900 K": -296}, "b": {"600 K": -222, "900 K": -221}, "c": {"600 K": 726, "900 K": 521}}, "undoped_conductivity_over_relaxation_time_1e18_per_ohm_m_s": {"600 K": 0.0002, "900 K": 0.016}, "undoped_conductivity_over_relaxation_time_by_axis_1e18_per_ohm_m_s": {"a": {"600 K": 0.0002, "900 K": 0.017}, "b": {"600 K": 0.00023, "900 K": 0.018}, "c": {"600 K": 0.00017, "900 K": 0.013}}, "undoped_carriers_of_each_sign_per_cm3": {"600 K": 2900000000000000.0, "900 K": 2.6e+17}, "fermi_level_below_the_valence_band_top_eV": {"300 K": [-0.08, -0.02, 0.04, 0.14], "600 K": [-0.27, -0.16, -0.03, 0.11], "900 K": [-0.49, -0.32, -0.14, 0.06]}, "conductivity_mass_in_electron_masses": {"300 K": [0.63, 0.64, 0.7, 0.85], "600 K": [0.85, 0.86, 0.87, 0.97], "900 K": [1.1, 1.1, 1.1, 1.1]}, "seebeck_mass_in_electron_masses": {"300 K": [2.1, 2.2, 2.7, 3.9], "600 K": [3.5, 3.5, 3.6, 4.1], "900 K": [3.9, 3.9, 3.9, 4.0]}, "highest_power_factor_over_relaxation_time_1e10_W_per_m_K2_s": {"300 K": 37, "600 K": 96, "900 K": 130}, "doping_at_that_power_factor_per_cm3": {"300 K": 1e+21, "600 K": 1e+21, "900 K": 1e+21}, "seebeck_coefficient_at_that_power_factor_microvolt_per_K": {"300 K": 106, "600 K": 182, "900 K": 227}, "gap_of_these_bands_eV": 1.1}, "structure": {"cell": {"a": 3.025, "b": 5.504, "c": 6.245}, "sites": [["Ge", "2a", 0, 0.0681, 0], ["Ru", "2a", 0, 0.2595, 0.348], ["Se", "2a", 0, 0.4218, 0.728]], "relaxed_in": "r²SCAN", "starting_structure": "a calculated one from the Alexandria database"}, "ground_state": {"method": "r²SCAN", "program": "dft", "energy_above_hull_meV_per_atom": 34, "magnetic_order": "none"}, "notes_on_the_results": {"notes": ["The bands are r²SCAN's, corrected by a fit to HSE06's own levels at 82 k-points. Near the edges the fit misses a point that is left out of it by about 12 meV, on average.", "The bands have a gap of 1.10 eV, against a gap of 0.66 eV in r²SCAN with spin–orbit coupling.", "Within 0.3 eV of their top, the valence bands have maxima at the zone-boundary point k = (0.5, 0, 0.5) (one valley), at the zone-boundary point k = (0.5, 0, 0.5) (one valley, 0.03 eV lower), at a point near k = (0.2, 0, 0.5) (2 valleys, 0.05 eV lower), at a point near k = (0.13, 0.5, 0.4) (4 valleys, 0.08 eV lower) and further off at other points. Here k is in the reciprocal axes of the conventional cell. Valleys with a barrier of under 15 meV between them count as one.", "The undoped crystal's own electrons and holes change the coefficient by 10 μV/K or more up to 10¹⁸ per cm³ at 900 K, and the second set's often at heavier doping and lower temperature too. Those values hang on the gap, and on giving electrons and holes the same relaxation time.", "The undoped values hang on the gap, and the coefficient above all on the assumption that electrons and holes have the same relaxation time. At 600 K they hold only for a perfect crystal, since a real one's defects can outnumber so few carriers. At 600 K the coefficient can be tens of μV/K off, since the sums count no state over 18 kT from the Fermi level. At 300 K the gap is too wide for the sums to give them.", "The highest power factor is sought among the dopings of 10¹⁷ to 10²¹ per cm³ that give the coefficient the carriers' own sign, and leave the Fermi level within 0.5 eV of the gap. At 300, 600 and 900 K it is still rising at one of those limits.", "The remaining notes are on the crystal's structure and ground state.", "At its size, the gap in r²SCAN is typically 20 to 40% too narrow, by our tests, and can be under half the real one."]}, "run_times": {"this_property": ["r²SCAN+SOC single point with band energies, 7 runs (6 atoms, 168 k-points): from 18 s (bands at 62 k-points) to 28 s (bands at 75 k-points) on 16 vCPUs (Intel Xeon), summing to 2.8 min.", "r²SCAN+SOC single point with band energies (6 atoms, 168 k-points, bands at 14 k-points): 33 s on 4 vCPUs (Intel Xeon).", "Gaussian-process model of a hybrid's correction to the bands, 4 runs: 2 to 6 s each on 4 vCPUs (Intel Xeon), summing to 16 s.", "HSE06+SOC single point with band energies, 3 runs (6 atoms, 32 k-points, light settings): from 94 s to 1.9 min (both of those: bands at 20 k-points) on 16 vCPUs (Intel Xeon), summing to 5.3 min.", "BoltzTraP2, band interpolation and Boltzmann transport (6 atoms, 14 bands, 620 irreducible k-points): 37 s on 4 vCPUs (Intel Xeon).", "BoltzTraP2, band interpolation and search for valleys (6 atoms, 14 bands, 620 irreducible k-points): 30 s on 4 vCPUs (Intel Xeon).", "Together these used 2.3 vCPU-hours."]}}